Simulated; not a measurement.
{"formula": "Ta4AlC3", "space_group": "P6_3/mmc", "property": "the optical frequencies, with the atoms that move in each", "method": {"name": "lattice dynamics at Γ, starting from the crystal as relaxed in HSEsol", "program": "our DFT code", "run_in": "HSEsol", "as_run": ["Our DFT code calculated the vibrations at Γ from displacements in HSEsol, for the relaxed crystal. No second code here has checked a metal's vibrations in a hybrid."], "in_general": "The harmonic frequencies at the zone centre of the primitive cell are calculated in the ground state's own method and magnetic order, for a metal or an insulator. They leave out the longitudinal shift, anharmonicity and the rest of the zone, so they can't show that a crystal is stable. Against 15 or more crystals' measurements, r²SCAN's and HSE06's highest frequency was typically 2 or 3% off, more if soft. Our DFT code gives the force constants, or VASP the forces on displaced atoms, from which our own scripts take them. The scripts impose the crystal's symmetry and the acoustic sum rule, and find the modes.", "caveats": ["Two forms have this group. This is α, of the Ti₄AlN₃ type, and β is calculated apart."]}, "caution": "Some of these results are doubtful; see the notes after them.", "structure": {"cell": {"a": 3.103, "c": 23.988}, "sites": [["Ta", "4e", 0, 0, 0.1571], ["Ta", "4f", "1/3", "2/3", 0.0552], ["Al", "2c", "1/3", "2/3", 0.25], ["C", "2a", 0, 0, 0], ["C", "4f", "1/3", "2/3", 0.6078]], "relaxed_in": "HSEsol", "starting_structure": "a measured one from the Crystallography Open Database"}, "values": {"lowest_optical_vibration_at_Γ_in_cm⁻¹": 42, "highest_vibration_at_Γ_without_the_longitudinal_shift_in_cm⁻¹": 714}, "notes_on_the_results": {"notes": ["Our DFT code calculated the vibrations at Γ from displacements in HSEsol, for the relaxed crystal. No second code here has checked a metal's vibrations in a hybrid.", "Optical vibrations at Γ in cm⁻¹, each with the element that has the largest share of its kinetic energy: 42 (×2, 95% Ta), 61 (95% Ta), 69 (×2, 91% Ta), 86 (×2, 97% Ta), 105 (91% Ta), 125 (×2, 92% Ta), 132 (×2, 95% Ta), 134 (×2, 99% Ta), 135 (98% Ta), 138 (×2, 100% Ta), 184 (×2, 89% Al), 184 (×2, 89% Al), 184 (95% Ta), 197 (100% Ta), 219 (97% Ta), 224 (100% Ta), 343 (92% Al), 345 (91% Al), 584 (×2, 97% C), 584 (×2, 97% C), 643 (95% C), 643 (95% C), 679 (×2, 98% C), 682 (×2, 98% C), 683 (97% C), 684 (×2, 97% C), 684 (98% C), 687 (×2, 97% C), 712 (100% C), 714 (100% C).", "Each element's frequency in cm⁻¹, if one of its atoms moved in every primitive cell, all in step, with the other atoms held, as a root mean square over sites and directions: Ta 157, Al 241 and C 653. That leaves out the forces between an atom and its own copies, the nearest 3.1 Å away, so an atom that moved alone could be far faster. The root mean square of all the frequencies at Γ, with the three acoustic ones as zero, is 424 cm⁻¹."]}, "run_times": {"this_calculation": ["Our DFT code, HSEsol finite-difference Γ-point phonons with their ground state (16 atoms, 768 k-points): 8.4 h on 32 vCPUs (AMD EPYC).", "Our DFT code, r²SCAN single point with band energies (16 atoms, 338 k-points, bands at 116 k-points): 9 s on 16 vCPUs (AMD EPYC).", "Together these used 269 vCPU-hours."]}}